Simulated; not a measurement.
{"formula": "Tl2PaCl6", "space_group": "P2_1/c", "property": "magnetic ground state among collinear orders", "method": {"name": "r²SCAN+rVV10", "program": "dft", "known_error": "On compounds of Ce, Yb and the actinides in our tests, it told rightly whether a magnet has a net moment or is an antiferromagnet in 29 of 41, and gave moments to 30 of 43 that have no magnetic order. Its competing phases and elements may have used any of our builds. Put on one zero, their energies agreed within 0.13 meV per atom in nine of ten, but about one magnetic run in fifty ended in another state."}, "notes": ["The moments are spins alone, and a site's is that within a sphere whose radius is about 0.4 of its atom's shortest bond.", "The values with spin–orbit coupling rest on a further run, with no atom moved and the spins started along c. All the others leave it out.", "Few compounds of Pa have been made, so a missing competing phase is likelier than usual.", "A partly filled 5f shell has several states in r²SCAN, and a calculation can end in one that is up to 0.1 eV per atom above the lowest, with another gap and another ranking of the magnetic orders.", "The moments on protactinium are the spins alone, without the orbital moment, which opposes the spin and is usually as large or larger. The real moments on protactinium, and their order, may be quite different, or they may vanish.", "r²SCAN puts the filled 5f levels of protactinium too high and the empty ones too low, so the real gap may be much wider than r²SCAN's, as it was by 1.5 to 2 eV in our tests of three dioxides.", "With spin–orbit coupling a gap in r²SCAN+rVV10 is usually too narrow, so it needn't be nearer the real one than the gap without."], "caution": "Some of these results are doubtful; see the notes after them.", "structure": {"cell": {"a": 7.184, "b": 7.418, "c": 12.395, "beta": 124.42}, "sites": [["Tl", "4e", 0.2699, 0.0623, 0.7531], ["Pa", "2a", 0, 0, 0], ["Cl", "4e", 0.1788, 0.0081, 0.2536], ["Cl", "4e", 0.2355, 0.7058, 0.0351], ["Cl", "4e", 0.3356, 0.2014, 0.0368]], "relaxed_in": "r²SCAN+rVV10", "starting_structure": "a calculated one from the Alexandria database"}, "values": {"magnetic_order": "antiferromagnetic", "kind_of_order_is_decided_in_this_method": false, "net_moment_μB_per_formula_unit": 0.0, "site_moments_μB": {"Pa": [0.91, -0.91]}, "with_spin_orbit": {"sizes_of_spin_moments_μB": {"Pa": 0.84}}, "without_it_on_the_same_k_points": {"sizes_of_spin_moments_μB": {"Pa": 0.91}}, "list_of_orders": [{"order": "the ground state's order (spins opposed in none of the Pa–Pa pairs at 7.18 Å, all at 7.22 Å and none at 7.42 Å)", "energy_meV_per_magnetic_atom": -0.1}, {"order": "spins opposed in none of the Pa–Pa pairs at 7.18 Å, half at 7.22 Å and all at 7.42 Å", "energy_meV_per_magnetic_atom": -0.1}, {"order": "spins opposed in all of the Pa–Pa pairs at 7.18 Å, half at 7.22 Å and all at 7.42 Å", "energy_meV_per_magnetic_atom": -0.1}, {"order": "spins opposed in all of the Pa–Pa pairs at 7.18 Å, all at 7.22 Å and none at 7.42 Å", "energy_meV_per_magnetic_atom": -0.1}, {"order": "parallel spins", "energy_meV_per_magnetic_atom": 0}]}, "ground_state": {"method": "r²SCAN+rVV10", "program": "dft", "energy_above_hull_meV_per_atom": 0}, "notes_on_the_results": {"notes": ["By their coarse meshes of k-points, the list's energies can be several meV off.", "The crystal's relaxation moved far from the starting structure.", "The magnetic order is undecided, since the lowest states are too close to rank with confidence. One of them has a net moment of 1.0 μB per formula unit, and the values are for another. Spins are parallel out to 7.18 Å, and opposed in all of the Pa–Pa pairs at 7.22 Å and in all at 7.31 Å. The spins form alternating (001) layers, 5.1 Å apart. With its spins parallel, the net moment is 1.00 μB per formula unit, which counts the spin outside the spheres too. The spins lie 7.2 Å or more apart and hardly couple, so they would be paramagnetic at all but the lowest temperatures.", "This is the lowest state found from 14 collinear starts. The list's distances and energies, per Pa, are from rougher runs with fewer k-points, on the structure relaxed from parallel spins. With the full k-points, and relaxed only where that promised a gain, this state lies 0.1 meV per Pa below parallel spins. Relaxing this order promised next to no gain, so its structure is the one to which the parallel start relaxed. The gap depends on the order: in r²SCAN+rVV10 and on the same k-points, another state, with a net moment of 1.0 μB per formula unit, has a gap that is 0.07 eV narrower. The list leaves out further states, from −0.1 up."]}}